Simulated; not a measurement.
{"formula": "B4C", "space_group": "Cm", "property": "point defect", "of": {"defect": "H on C's site", "site": ["C", "2a", 0.5729, 0, 0.9234]}, "method": {"name": "r²SCAN supercell at one k-point, searched from several starting structures in PBEsol, corrected for its size, and set against HSE06's band edges, with the energies of the states that are stable or nearly so from a larger supercell of 315 atoms", "program": "VASP 6.6.1, with our DFT code for the band edges and the permittivity, and pydefect 0.10.1 for the correction", "known_error": "This sort of defect wasn't checked systematically, but donors' levels deeper than 0.1 eV were 0.4 eV from measured ones on average, and anion vacancies' 0.6 eV; formation energies were 0.5 eV off for Schottky and Frenkel pairs, nearly all in halides, and a like calculation of neutral oxygen vacancies was 0.8 eV off; those tests had no larger supercell."}, "notes": ["H₂ is taken as no richer than at 1000 K and 1 bar, and all else is at 0 K.", "Only the nearest neighbours are listed, so longer bonds may be left out. An element's sites are numbered in the order in which the structure lists them. HSE06 often makes so wide a gap too narrow, by a few tenths of an eV or, in the widest, by over 2 eV, so levels may lie further from one edge or both than is given, and one just inside the true gap may be missed. The edges' error also passes into the formation energies of charged states, and of those with a shallow or localised carrier.", "The remaining notes are on the crystal's structure and ground state.", "The gap in r²SCAN is typically 20 to 30% too narrow, by our tests."], "values": {"host_band_gap_eV": 3.8, "stable_charges": [1, 0, -1], "transition_levels": [{"charges": "+1/0", "above_valence_band_eV": 0.45, "below_conduction_band_eV": 3.35}, {"charges": "0/-1", "above_valence_band_eV": 1.12, "below_conduction_band_eV": 2.68}], "formation_energy_with_fermi_level_at_valence_band_top_eV": {"+1": 2.38, "0": 2.83, "-1": 3.95}, "formation_energy_with_fermi_level_in_mid_gap_eV": 2.05, "growth_for_these_energies": {"favours_the_defect": "most", "chemical_potentials_from_elements_at_0_K_eV": {"H": -0.71, "C": -0.55}, "in_equilibrium_with": ["H₂ gas at 1000 K and 1 bar", "solid B₁₃C₂ from the Materials Project"]}, "unpaired_electrons": {"+1": 0, "0": 1, "-1": 0}, "capture_of_a_carrier": {"charge_before": 0, "captures": "electron", "zero_phonon_line_eV": 2.68, "relaxation_energy_eV": 0.54, "mean_phonon_energy_meV": 86, "huang_rhys_factor": 6.3, "classical_barrier_to_nonradiative_capture_eV": 2.11, "emission_peak_if_radiative_eV": 2.14, "emission_width_at_300_K_eV": 0.53}}, "structure": {"cell": {"a": 8.753, "b": 5.594, "c": 5.045, "beta": 118.8}, "sites": [["B", "2a", 0, 0, 0], ["B", "2a", 0.1853, 0, 0.6569], ["B", "2a", 0.3835, 0, 0.6313], ["B", "2a", 0.694, 0, 0.8085], ["B", "4b", 0.0249, 0.1625, 0.324], ["B", "4b", 0.1327, 0.2567, 0.1186], ["B", "4b", 0.251, 0.2543, 0.5142], ["B", "4b", 0.3567, 0.161, 0.3041], ["C", "2a", 0.1965, 0, 0.9945], ["C", "2a", 0.5729, 0, 0.9234], ["C", "2a", 0.8176, 0, 0.701]], "relaxed_in": "r²SCAN", "starting_structure": "a calculated one from the Alexandria database"}, "ground_state": {"method": "r²SCAN", "program": "our DFT code", "energy_above_hull_meV_per_atom": 0, "magnetic_order": "none"}, "notes_on_the_results": {"notes": ["Charges from +1 to −1 were calculated, in a supercell of 120 atoms whose images lie 10.1 Å apart. There, at one mean-value k-point, away from Γ, VASP relaxed 56 defect structures with PBEsol, and then, with r²SCAN, the best at each charge that the defect held. A relaxation stops, often at its first step in the second functional, once it is predicted to gain under 4 meV more in the first or 8 meV in the second, and that gain is counted. One that runs out of steps may have up to 50 meV left. The size correction (after Kumagai and Oba) uses a static permittivity of 7.3 to 8.2 by axis. Each of three sites of C had its own search through the charges. The numbers here are for the site C2, on which the defect costs least in r²SCAN, to within 0.05 eV, at a charge of 0.", "Aligned by the mean electrostatic potential, HSE06's valence-band top lies 0.44 eV below r²SCAN's, and its conduction-band bottom 0.12 eV above r²SCAN's, whose gap is 3.24 eV with the supercell's settings. Unless it is said below, a deep level stays put while those edges move, so its depth changes by that edge's shift.", "With r²SCAN, VASP also relaxed the states that are stable or nearly so in a larger supercell, of 315 atoms whose images lie 13.3 Å apart, and corrected them likewise. That changed their energies by +0.01 eV at +1, 0.00 eV at 0 and −0.03 eV at −1. The results include those changes, while the structures, the relaxation that follows a capture and any other state's energy are the first cell's. Counting from the valence-band top, the first cell alone gave (+1/0) at 0.46 eV; (0/−1) at 1.15 eV.", "At a charge of +1, it has 2 B at 1.27 to 1.37 Å, where C had 4 B at 1.43 to 1.61 Å (of which 2 B are now 1.83 to 2.50 Å away), and lies 0.9 Å off the site. At a charge of 0, with one unpaired electron and 61% of the atoms' spin on three B, it has 3 B at 1.30 to 1.63 Å, where C had 4 B at 1.43 to 1.61 Å (of which 1 B is now 2.53 Å away), and lies 0.9 Å off the site. At a charge of −1, it has 3 B at 1.25 to 1.56 Å, where C had 4 B at 1.43 to 1.61 Å (of which 1 B is now 2.53 Å away), and lies 1.0 Å off the site, and one B atom has moved 0.8 Å towards the defect's site.", "At a charge of 0 the defect can capture an electron from the conduction-band bottom, which frees 2.68 eV. The atoms then move, by 0.9 amu^½ Å in mass-weighted distance, and give 0.54 eV to phonons, so the emission peaks at 2.14 eV. Of that relaxation, 0.03 eV is the correction for the cell's size, mostly for the ions' polarisation beyond it. The motion and its forces are only those within the cell. By the forces that set off that motion, the phonons' mean energy is 86 meV, and so the Huang–Rhys factor is 6.3. That makes the band 0.51 eV wide at half its height in the cold, and 0.53 eV at 300 K. The two states' parabolas cross 2.1 eV up, which is the classical barrier to capture without light. Any error in HSE06's gap passes into these energies. Stiff modes rule the phonons' mean energy, so the Huang–Rhys factor is a lower bound. In our tests in GaN, this method's emission peaks were 0.15 to 0.9 eV too low.", "The levels on the other sites are only for information, and are from r²SCAN's energies in the first supercell, counted from HSE06's valence-band top. On C3 it costs 0.03 eV more in mid-gap, and has (+1/0) at 0.49 eV; (0/−1) at 1.08 eV. On C1 it costs 1.97 eV more in mid-gap, and has (+1/0) at 0.79 eV; (0/−1) at 1.58 eV; (−1/−2) at 2.60 eV; (−2/−3) at 3.29 eV.", "The functionals r²SCAN, HSE06 and DD-RSH-CAM agree that this defect can turn positive (a donor level) or negative (an acceptor level), and that it is stable at a charge of +1, 0 and −1. A level counts here however deep it is, and needn't dope the crystal. Of the levels that can be compared, (+1/0) differs most: r²SCAN, HSE06 and DD-RSH-CAM put it 12%, 11% and 14% of the way up their gaps, and differ by 3% of the gap. These results aren't independent: each hybrid starts from r²SCAN's structures and spins and tries no other charge, and r²SCAN takes HSE06's band edges."]}, "run_times": {"this_property": ["Our DFT code, r²SCAN single point (15 atoms, 80 k-points): 5 s on 4 vCPUs (AMD EPYC).", "Our DFT code, HSE06 single point with band energies (15 atoms, 60 k-points, bands at 4 k-points): 23 s on 16 vCPUs (AMD EPYC).", "Our DFT code, r²SCAN single point with band energies (15 atoms, 180 k-points, bands at 4 k-points): 7 s on 4 vCPUs (AMD EPYC).", "Our DFT code, r²SCAN DFPT Γ-point phonons, permittivity and Born charges with their ground state (15 atoms, 80 k-points, further k-points of its own for the field's response): 17 s on 16 vCPUs (AMD EPYC).", "pydefect, finite-size charge corrections, 56 runs: 2 to 3 s each on 4 vCPUs, summing to 2.0 min.", "Its runs, timed or not, include those on the perfect crystal, and any on an element, but not those behind its hull of competing phases."]}}